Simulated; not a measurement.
{"formula": "Zr3TiCo8", "space_group": "R3m", "property": "electric field gradients and quadrupole couplings", "method": {"name": "r²SCAN", "program": "dft", "known_error": "In our tests on 74 crystals, none a known magnet or with a U, 83 quadrupole couplings lay typically 10% from the measured ones, but small ones can be far off, and in four salts with nearly degenerate d orbitals Fe's Mössbauer splittings were mostly 1.6 to 3 times too large."}, "notes": ["The gradients are for atoms at rest. Vzz is the tensor's principal value of largest size. A coupling is the size of eQVzz/h, for the isotope's tabulated quadrupole moment Q (Stone, IAEA, INDC(NDS)-0833, 2021). A site's number counts its element's sites in the structure's order.", "The gradients are those of the magnetic state, whose order, uneven filling of the orbitals or slight distortion can give a site a gradient or an asymmetry that the structure's symmetry forbids. Where it makes a site's atoms differ, the largest is given. An NQR line leaves out the hyperfine field of that order, which would split it.", "The remaining notes are on the crystal's structure and ground state.", "r²SCAN puts the magnetic metals Cr, Fe and Co too low in energy beside many of their compounds, so one that has been made can seem unstable, most of all where that element is among its competing phases.", "r²SCAN can give a metal moments that are too large, or that the real one lacks, and can choose the wrong order."], "caution": "Some of these results are doubtful; see the notes after them.", "structure": {"cell": {"a": 4.869, "c": 23.87}, "sites": [["Zr", "3a", 0, 0, 0], ["Zr", "3a", 0, 0, 0.1266], ["Zr", "3a", 0, 0, 0.506], ["Ti", "3a", 0, 0, 0.6292], ["Co", "3a", 0, 0, 0.3148], ["Co", "3a", 0, 0, 0.8148], ["Co", "9b", 0.1673, 0.8327, 0.3974], ["Co", "9b", 0.1661, 0.8339, 0.8991]], "relaxed_in": "r²SCAN", "starting_structure": "a calculated one from the Alexandria database"}, "values": {"sites": {"Zr1": {"Vzz_1e21_V_per_m2": 0.15, "asymmetry": 0.0, "isotope": "91Zr", "quadrupole_coupling_size_MHz": 0.646, "highest_NQR_line_MHz": 0.194}, "Zr2": {"Vzz_1e21_V_per_m2": 0.14, "asymmetry": 0.0, "isotope": "91Zr", "quadrupole_coupling_size_MHz": 0.579, "highest_NQR_line_MHz": 0.174}, "Zr3": {"Vzz_1e21_V_per_m2": 0.36, "asymmetry": 0.0, "isotope": "91Zr", "quadrupole_coupling_size_MHz": 1.54, "highest_NQR_line_MHz": 0.462}, "Ti": {"Vzz_1e21_V_per_m2": -0.45, "asymmetry": 0.0, "isotope": "49Ti", "quadrupole_coupling_size_MHz": 2.7, "highest_NQR_line_MHz": 0.579}, "Co1": {"Vzz_1e21_V_per_m2": -4.66, "asymmetry": 0.0, "Vzz_axis": "along c", "isotope": "59Co", "quadrupole_coupling_size_MHz": 47.4, "highest_NQR_line_MHz": 10.2}, "Co2": {"Vzz_1e21_V_per_m2": -3.91, "asymmetry": 0.0, "Vzz_axis": "along c", "isotope": "59Co", "quadrupole_coupling_size_MHz": 39.8, "highest_NQR_line_MHz": 8.52}, "Co3": {"Vzz_1e21_V_per_m2": -4.24, "asymmetry": 0.17, "Vzz_axis": "at 33° to its shortest bond (to Co)", "isotope": "59Co", "quadrupole_coupling_size_MHz": 43.0, "highest_NQR_line_MHz": 9.19}, "Co4": {"Vzz_1e21_V_per_m2": -4.35, "asymmetry": 0.16, "Vzz_axis": "at 38° to its shortest bond (to Co)", "isotope": "59Co", "quadrupole_coupling_size_MHz": 44.1, "highest_NQR_line_MHz": 9.43}}}, "ground_state": {"method": "r²SCAN", "program": "dft", "energy_above_hull_meV_per_atom": 49, "magnetic_order": "ferrimagnetic"}, "notes_on_the_results": {"notes": ["By Löwdin's projections, Co1's d orbitals hold 7.78 electrons, and dxy + dx²−y² − (dxz + dyz)/2 − dz² is −0.02, with z along the axis of Vzz; Co3's d orbitals hold 7.79 electrons, and dxy + dx²−y² − (dxz + dyz)/2 − dz² is 0.00, with z along the axis of Vzz; Co4's d orbitals hold 7.78 electrons, and dxy + dx²−y² − (dxz + dyz)/2 − dz² is −0.01, with z along the axis of Vzz. These counts move charge from anions to cations, so they compare only between sites with like neighbours, and to about 0.03 electron. A positive imbalance makes Vzz more positive, but uneven p orbitals, which aren't counted, often outweigh it.", "At Zr1, Zr2, Zr3 and Ti, a coarser mesh of k-points may change the gradient by up to a quarter, or by 0.04 × 10²¹ V/m² where it is small."]}, "run_times": {"this_property": ["r²SCAN single point with electric field gradients, 2 runs (12 atoms, spin-polarised): 56 s (500 k-points) and 1.8 min (1,323 k-points) on 16 vCPUs (AMD EPYC).", "r²SCAN single point (12 atoms, 500 k-points, spin-polarised): 60 s on 16 vCPUs (AMD EPYC).", "Together these used 59 vCPU-minutes."]}}